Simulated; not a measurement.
{"formula": "Cs3KNp2Te6", "space_group": "C2/m", "property": "electric field gradients and quadrupole couplings", "method": {"name": "r²SCAN+rVV10", "program": "dft", "known_error": "In our tests on 74 crystals, none a known magnet or with a U, 83 quadrupole couplings lay typically 10% from the measured ones, but small ones can be far off, and in four salts with nearly degenerate d orbitals Fe's Mössbauer splittings were mostly 1.6 to 3 times too large."}, "notes": ["The gradients are for atoms at rest. Vzz is the tensor's principal value of largest size. A coupling is the size of eQVzz/h, for the isotope's tabulated quadrupole moment Q (Stone, IAEA, INDC(NDS)-0833, 2021). A site's number counts its element's sites in the structure's order.", "Spin–orbit coupling is left out, which can move the gradients at and beside Np and Te. In our tests it moved some heavy elements' by next to nothing, and Bi's in Bi₂Se₃ by over half.", "The remaining notes are on the crystal's structure and ground state.", "A partly filled 5f shell has several states in r²SCAN, and a calculation can end in one that is up to 0.1 eV per atom above the lowest, with another gap and another ranking of the magnetic orders.", "The ground state's moments on neptunium are the spins alone, without the orbital moments that spin–orbit coupling brings. The real moments on neptunium, and their order, may be quite different, or they may vanish.", "With moments on an open 5f shell, the gap in r²SCAN+rVV10 was typically one to two thirds of HSE06's in our tests, both without spin–orbit coupling, which may narrow them.", "With spin–orbit coupling a gap in r²SCAN+rVV10 is usually too narrow, so it needn't be nearer the real one than the gap without.", "r²SCAN+rVV10 can choose the wrong magnetic order, or give one to a crystal that really has none."], "caution": "The crystal's structure or ground state is in some doubt; see the notes after the results.", "values": {"sites": {"Cs1": {"Vzz_1e21_V_per_m2": -11.1, "asymmetry": 0.25, "isotope": "133Cs", "quadrupole_coupling_size_MHz": 0.921, "highest_NQR_line_MHz": 0.196}, "Cs2": {"Vzz_1e21_V_per_m2": -9.45, "asymmetry": 0.04, "isotope": "133Cs", "quadrupole_coupling_size_MHz": 0.784, "highest_NQR_line_MHz": 0.168}, "K": {"Vzz_1e21_V_per_m2": 0.94, "asymmetry": 0.37, "Vzz_axis": "at 67° to its shortest bond (to Te)", "isotope": "39K", "quadrupole_coupling_size_MHz": 1.37, "highest_NQR_line_MHz": 0.7}, "Np": {"Vzz_1e21_V_per_m2": null}, "Te1": {"Vzz_1e21_V_per_m2": -6.82, "asymmetry": 0.71}, "Te2": {"Vzz_1e21_V_per_m2": -6.25, "asymmetry": 0.56}}}, "structure": {"cell": {"a": 8.115, "b": 14.001, "c": 9.187, "beta": 106.92}, "sites": [["Cs", "2a", 0, 0, 0], ["Cs", "4g", 0, 0.3497, 0], ["K", "2d", 0, 0.5, 0.5], ["Np", "4h", 0, 0.1683, 0.5], ["Te", "4i", 0.1949, 0, 0.6882], ["Te", "8j", 0.2484, 0.1853, 0.3022]], "relaxed_in": "r²SCAN+rVV10", "starting_structure": "a calculated one from the Alexandria database"}, "ground_state": {"method": "r²SCAN+rVV10", "program": "dft", "energy_above_hull_meV_per_atom": 5, "magnetic_order": "antiferromagnetic"}, "notes_on_the_results": {"notes": ["In 10²¹ V/m², Vzz comes out as −1.33 (asymmetry 0.31) at Np. That isn't given as a value, since the f shell may be partly filled, and this calculation can't be relied on for which of its orbitals are filled.", "The gradients are those of the magnetic state, whose order, uneven filling of the orbitals or slight distortion can give a site a gradient or an asymmetry that the structure's symmetry forbids. Where it makes a site's atoms differ, the largest is given. Vzz runs from −6.25 to −6.03 at Te2. An NQR line leaves out the hyperfine field of that order, which would split it.", "The remaining notes are on the crystal's structure and ground state.", "The ground state's band edges weren't searched for again with spin–orbit coupling, so its gap with that may be too wide."]}, "run_times": {"this_property": ["r²SCAN+rVV10 single point with electric field gradients (24 atoms, 48 k-points, spin-polarised): 18 min on 16 vCPUs (Intel Xeon)."]}}